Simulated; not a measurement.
{"formula": "UTeBr3", "space_group": "P2/c", "property": "orbital make-up of the electronic states", "method": {"name": "r²SCAN+rVV10, with Löwdin's projections of the states", "program": "our DFT code", "known_error": "In our tests on 61 crystals, our DFT code and VASP agreed within 0.05 eV on a centre and 1 point on a share nine times in ten, but another choice of orbitals often changes a share by 10 to 60% of itself, and typically moves a centre by 0.1 eV, or by 0.3 for an early metal's d and 0.7 for a metal's p."}, "notes": ["Our DFT code projects the states on free atoms' orbitals, made orthogonal by Löwdin's method, and our own script averages over energy, so counts and shares are approximate.", "A shell's centre is the mean energy of the middle 80% of its filled states, over all its element's atoms, and its marks are the means around their 10% and 90% points. Its count includes its share of the bonds, so a formally empty shell has one too.", "Energies are from the valence-band top, and states are counted down to −12 eV, or −17 for U 6d, Te 5s, Te 5p and Br 4p. A shell may have gaps between its marks, so its centre is a mean and needn't be a level. Weight in a distant band can pull a mark far out, and the centre too.", "In reality the 5f states of U are much changed by spin–orbit coupling and by correlation, which are left out, so their figures are only a rough guide.", "The shares of the highest filled and the lowest empty state are means over any states that are degenerate with them. Those within 0.3 eV can differ, since a flatter band nearby can outweigh that state.", "The rest of the states lies in shells that aren't named, such as most elements' outer s, or in no orbital, as between the atoms. Most metals' empty p shells aren't projected on, so their neighbours' counts and shares take in part of that weight.", "The d shell of U is wide enough to take in part of the neighbours' states, so its weight in the filled states can be too high.", "These states are calculated without spin–orbit coupling, which would split Br 4p and Te 5p.", "The remaining notes are on the crystal's structure and ground state.", "A partly filled 5f shell has several states in r²SCAN, and a calculation can end in one that is up to 0.1 eV per atom above the lowest, with another gap and another ranking of the magnetic orders.", "The ground state's moments on uranium are the spins alone, without the orbital moments that spin–orbit coupling brings. The real moments on uranium, and their order, may be quite different, or they may vanish.", "r²SCAN puts the filled 5f levels of uranium too high and the empty ones too low, so the real gap may be much wider than r²SCAN's, as it was by 1.5 to 2 eV in our tests of three dioxides.", "With spin–orbit coupling a gap in r²SCAN+rVV10 is usually too narrow, so it needn't be nearer the real one than the gap without.", "r²SCAN+rVV10 can choose the wrong magnetic order, or give one to a crystal that really has none."], "caution": "The crystal's structure or ground state is in some doubt; see the notes after the results.", "structure": {"cell": {"a": 6.744, "b": 7.51, "c": 14.18, "beta": 100.39}, "sites": [["U", "4g", 0.0863, 0.148, 0.1343], ["Te", "4g", 0.1895, 0.4406, 0.3013], ["Br", "4g", 0.1825, 0.1789, 0.5486], ["Br", "4g", 0.2575, 0.0421, 0.8086], ["Br", "4g", 0.3584, 0.3229, 0.0521]], "relaxed_in": "r²SCAN+rVV10", "starting_structure": "a calculated one from the Alexandria database"}, "values": {"filled_shells": {"U 6d": {"electrons_per_atom": 2.3, "centre_eV": null, "lower_mark_eV": null, "upper_mark_eV": -1.2}, "U 5f": {"electrons_per_atom": 2.9, "centre_eV": -0.87, "lower_mark_eV": -2.8, "upper_mark_eV": -0.2}, "Te 5s": {"electrons_per_atom": 1.8, "centre_eV": -10.35, "lower_mark_eV": -11.8, "upper_mark_eV": -6.7}, "Te 5p": {"electrons_per_atom": 4.0, "centre_eV": -1.9, "lower_mark_eV": -4.2, "upper_mark_eV": -0.5}, "Br 4p": {"electrons_per_atom": 5.2, "centre_eV": -3.02, "lower_mark_eV": -4.3, "upper_mark_eV": -1.9}}, "shares_within_0.3_eV_of_the_valence_band_top_percent": {"U 5f": 70, "Te 5p": 13, "Br 4p": 12, "U 6d": 3, "the rest": 1}, "shares_within_0.3_eV_of_the_conduction_band_bottom_percent": {"U 5f": 73, "Te 5p": 10, "Br 4p": 8, "U 6d": 7, "the rest": 2}, "shares_of_the_highest_filled_state_percent": {"U 5f": 74, "Br 4p": 19, "Te 5p": 5, "U 6d": 1, "the rest": 1}, "shares_of_the_lowest_empty_state_percent": {"U 5f": 76, "Te 5p": 9, "U 6d": 7, "Br 4p": 6, "the rest": 2}, "other_spins_edge_below_the_valence_band_top_eV": 0.18, "other_spins_edge_above_the_conduction_band_bottom_eV": 1.14, "top_and_bottom_have_opposite_spins": false}, "ground_state": {"method": "r²SCAN+rVV10", "program": "our DFT code", "energy_above_hull_meV_per_atom": 118, "magnetic_order": "ferromagnetic", "kind_of_order_is_decided_in_this_method": false}, "notes_on_the_results": {"notes": ["Part of U 6d lies far down, among the s bands, which pull its lower mark down to −14.1 eV, and can pull its centre too, which comes out at −4.48 eV, so neither is given as a value.", "The remaining notes are on the crystal's structure and ground state.", "The crystal's relaxation moved far from the starting structure.", "The magnetic order is undecided, since the lowest states are too close to rank with confidence."]}, "run_times": {"this_property": ["Our DFT code, r²SCAN+rVV10 single point with density of states (20 atoms, 60 k-points, 288-point k-mesh for the density of states, spin-polarised): 4.9 min on 16 vCPUs (AMD EPYC)."]}}